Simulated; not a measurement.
{"series": "A molecule breaks one of a surface atom's bonds (the etchant: H₂O; the surface: Si₀.₅Ge₀.₅(100)-(2×1), with one H on each dimer atom; the site: 2; the bond: to H; the atom's end groups: H; the atom's bonds to the solid: 3)", "what_changes": "the proton's relay", "about": "These values are gathered from the members' own records, and the series may have further members that aren't given here. A pair of members is compared in the methods that have both. The methods disagree on it if two put it in opposite orders, each by more than any stated margin, and it's otherwise too close to tell if one is within that margin. Signs are counted likewise. A percentage is null where the mean size is within the margin. Agreement between methods doesn't show that they're right.", "quantities": [{"quantity": "the barrier from the lowest earlier minimum on the surface to the saddle, in eV", "methods_and_checks": ["Plane-wave PAW DFT on slabs in the DFT code, with no zero-point terms. A learned potential proposed the structures, r²SCAN+rVV10 converged them, and any other method is a single point on those. Where 17 saddles from the same search were set against experiments, mostly for small molecules on silicon and metals, r²SCAN+rVV10's energy from the gas was off by 0.38 eV on average (70% of their mean size), and too low in 16. Against seven measured activation energies of eliminations from silanes, halodisilanes and germanes in the gas, r²SCAN+rVV10 with zero-point terms was off by 0.18 eV on average (8%), and missed our mark on the changes between like reactions (0.28 eV off, or about 100% of their mean size). On those molecules ωB97M-V (7%) and CCSD(T) (5%) met our marks. The highest step of one atom's removal didn't predict the measured activation energies of eight whole etches of Si and SiO₂, and missed our mark. Three of those, all by halogens or their atoms, had a stage for which no path to a stable product was found, and the other five were off by 0.8 eV on average (about 80%). RPBE has no dispersion term, so can put a state that dispersion binds, as it does a large adsorbed molecule, far too high. The methods' agreement is therefore also counted without it. A value “on a cluster” is a hybrid's on the slab, corrected to the named method on a cluster that is cut from it, and so isn't independent of that hybrid's."], "members": [{"member": "H₂O", "note": "Its own record lists a doubt.", "r²SCAN+rVV10": 1.1, "CCSD(T) on a cluster": 1.53, "HSE06-D3(BJ)": 1.19, "rev-vdW-DF2": 1.03, "RPBE": 1.18, "ωB97M-V": 1.46}, {"member": "none", "note": "Its own record lists a doubt.", "r²SCAN+rVV10": 1.57, "CCSD(T) on a cluster": 1.88, "HSE06-D3(BJ)": 1.64, "rev-vdW-DF2": 1.49, "RPBE": 1.55, "ωB97M-V": 1.79}], "agreement": {"margin": 0.03, "all methods but CCSD(T) on a cluster and RPBE": {"on_each_member's_sign": {"agree": 2, "disagree": 0}, "on_each_pair's_order": {"agree": 1, "disagree": 0}}, "all methods": {"on_each_member's_sign": {"agree": 2, "disagree": 0}, "on_each_pair's_order": {"agree": 1, "disagree": 0}}, "HSE06-D3(BJ) against r²SCAN+rVV10": {"on_each_member's_sign": {"agree": 2, "disagree": 0}, "on_each_pair's_order": {"agree": 1, "disagree": 0}, "mean_difference": 0.08, "mean_absolute_difference_as_percent_of_the_mean_size": 6.0, "mean_absolute_difference_in_changes_between_members_as_percent_of_their_mean_size": 4.3}, "rev-vdW-DF2 against r²SCAN+rVV10": {"on_each_member's_sign": {"agree": 2, "disagree": 0}, "on_each_pair's_order": {"agree": 1, "disagree": 0}, "mean_difference": -0.075, "mean_absolute_difference_as_percent_of_the_mean_size": 5.6, "mean_absolute_difference_in_changes_between_members_as_percent_of_their_mean_size": 2.1}, "ωB97M-V against r²SCAN+rVV10": {"on_each_member's_sign": {"agree": 2, "disagree": 0}, "on_each_pair's_order": {"agree": 1, "disagree": 0}, "mean_difference": 0.29, "mean_absolute_difference_as_percent_of_the_mean_size": 21.7, "mean_absolute_difference_in_changes_between_members_as_percent_of_their_mean_size": 29.8}, "CCSD(T) on a cluster against r²SCAN+rVV10": {"on_each_member's_sign": {"agree": 2, "disagree": 0}, "on_each_pair's_order": {"agree": 1, "disagree": 0}, "mean_difference": 0.37, "mean_absolute_difference_as_percent_of_the_mean_size": 27.7, "mean_absolute_difference_in_changes_between_members_as_percent_of_their_mean_size": 25.5}, "RPBE against r²SCAN+rVV10": {"on_each_member's_sign": {"agree": 2, "disagree": 0}, "on_each_pair's_order": {"agree": 1, "disagree": 0}, "mean_difference": 0.03, "mean_absolute_difference_as_percent_of_the_mean_size": 3.7, "mean_absolute_difference_in_changes_between_members_as_percent_of_their_mean_size": 21.3}}}, {"quantity": "the largest rise on the whole way from the reactants to the products, any desorption included, in eV", "methods_and_checks": ["Plane-wave PAW DFT on slabs in the DFT code, with no zero-point terms. A learned potential proposed the structures, r²SCAN+rVV10 converged them, and any other method is a single point on those. Where 17 saddles from the same search were set against experiments, mostly for small molecules on silicon and metals, r²SCAN+rVV10's energy from the gas was off by 0.38 eV on average (70% of their mean size), and too low in 16. Against seven measured activation energies of eliminations from silanes, halodisilanes and germanes in the gas, r²SCAN+rVV10 with zero-point terms was off by 0.18 eV on average (8%), and missed our mark on the changes between like reactions (0.28 eV off, or about 100% of their mean size). On those molecules ωB97M-V (7%) and CCSD(T) (5%) met our marks. The highest step of one atom's removal didn't predict the measured activation energies of eight whole etches of Si and SiO₂, and missed our mark. Three of those, all by halogens or their atoms, had a stage for which no path to a stable product was found, and the other five were off by 0.8 eV on average (about 80%). RPBE has no dispersion term, so can put a state that dispersion binds, as it does a large adsorbed molecule, far too high. The methods' agreement is therefore also counted without it. A value “on a cluster” is a hybrid's on the slab, corrected to the named method on a cluster that is cut from it, and so isn't independent of that hybrid's."], "members": [{"member": "H₂O", "note": "Its own record lists a doubt.", "r²SCAN+rVV10": 1.1, "CCSD(T) on a cluster": 1.53, "HSE06-D3(BJ)": 1.19, "rev-vdW-DF2": 1.03, "RPBE": 1.3, "ωB97M-V": 1.46}, {"member": "none", "note": "Its own record lists a doubt.", "r²SCAN+rVV10": 1.57, "CCSD(T) on a cluster": 1.88, "HSE06-D3(BJ)": 1.64, "rev-vdW-DF2": 1.49, "RPBE": 1.67, "ωB97M-V": 1.79}], "agreement": {"margin": 0.03, "all methods but CCSD(T) on a cluster and RPBE": {"on_each_member's_sign": {"agree": 2, "disagree": 0}, "on_each_pair's_order": {"agree": 1, "disagree": 0}}, "all methods": {"on_each_member's_sign": {"agree": 2, "disagree": 0}, "on_each_pair's_order": {"agree": 1, "disagree": 0}}, "HSE06-D3(BJ) against r²SCAN+rVV10": {"on_each_member's_sign": {"agree": 2, "disagree": 0}, "on_each_pair's_order": {"agree": 1, "disagree": 0}, "mean_difference": 0.08, "mean_absolute_difference_as_percent_of_the_mean_size": 6.0, "mean_absolute_difference_in_changes_between_members_as_percent_of_their_mean_size": 4.3}, "rev-vdW-DF2 against r²SCAN+rVV10": {"on_each_member's_sign": {"agree": 2, "disagree": 0}, "on_each_pair's_order": {"agree": 1, "disagree": 0}, "mean_difference": -0.075, "mean_absolute_difference_as_percent_of_the_mean_size": 5.6, "mean_absolute_difference_in_changes_between_members_as_percent_of_their_mean_size": 2.1}, "ωB97M-V against r²SCAN+rVV10": {"on_each_member's_sign": {"agree": 2, "disagree": 0}, "on_each_pair's_order": {"agree": 1, "disagree": 0}, "mean_difference": 0.29, "mean_absolute_difference_as_percent_of_the_mean_size": 21.7, "mean_absolute_difference_in_changes_between_members_as_percent_of_their_mean_size": 29.8}, "CCSD(T) on a cluster against r²SCAN+rVV10": {"on_each_member's_sign": {"agree": 2, "disagree": 0}, "on_each_pair's_order": {"agree": 1, "disagree": 0}, "mean_difference": 0.37, "mean_absolute_difference_as_percent_of_the_mean_size": 27.7, "mean_absolute_difference_in_changes_between_members_as_percent_of_their_mean_size": 25.5}, "RPBE against r²SCAN+rVV10": {"on_each_member's_sign": {"agree": 2, "disagree": 0}, "on_each_pair's_order": {"agree": 1, "disagree": 0}, "mean_difference": 0.15, "mean_absolute_difference_as_percent_of_the_mean_size": 11.2, "mean_absolute_difference_in_changes_between_members_as_percent_of_their_mean_size": 21.3}}}, {"quantity": "the saddle's energy from the gas, in eV", "methods_and_checks": ["Plane-wave PAW DFT on slabs in the DFT code, with no zero-point terms. A learned potential proposed the structures, r²SCAN+rVV10 converged them, and any other method is a single point on those. Where 17 saddles from the same search were set against experiments, mostly for small molecules on silicon and metals, r²SCAN+rVV10's energy from the gas was off by 0.38 eV on average (70% of their mean size), and too low in 16. Against seven measured activation energies of eliminations from silanes, halodisilanes and germanes in the gas, r²SCAN+rVV10 with zero-point terms was off by 0.18 eV on average (8%), and missed our mark on the changes between like reactions (0.28 eV off, or about 100% of their mean size). On those molecules ωB97M-V (7%) and CCSD(T) (5%) met our marks. The highest step of one atom's removal didn't predict the measured activation energies of eight whole etches of Si and SiO₂, and missed our mark. Three of those, all by halogens or their atoms, had a stage for which no path to a stable product was found, and the other five were off by 0.8 eV on average (about 80%). RPBE has no dispersion term, so can put a state that dispersion binds, as it does a large adsorbed molecule, far too high. The methods' agreement is therefore also counted without it. A value “on a cluster” is a hybrid's on the slab, corrected to the named method on a cluster that is cut from it, and so isn't independent of that hybrid's."], "members": [{"member": "H₂O", "note": "Its own record lists a doubt.", "r²SCAN+rVV10": 0.43, "CCSD(T) on a cluster": 0.89, "HSE06-D3(BJ)": 0.6, "rev-vdW-DF2": 0.48, "RPBE": 1.3, "ωB97M-V": 0.78}, {"member": "none", "note": "Its own record lists a doubt.", "r²SCAN+rVV10": 1.32, "CCSD(T) on a cluster": 1.63, "HSE06-D3(BJ)": 1.41, "rev-vdW-DF2": 1.28, "RPBE": 1.67, "ωB97M-V": 1.52}], "agreement": {"margin": 0.03, "all methods but CCSD(T) on a cluster and RPBE": {"on_each_member's_sign": {"agree": 2, "disagree": 0}, "on_each_pair's_order": {"agree": 1, "disagree": 0}}, "all methods": {"on_each_member's_sign": {"agree": 2, "disagree": 0}, "on_each_pair's_order": {"agree": 1, "disagree": 0}}, "HSE06-D3(BJ) against r²SCAN+rVV10": {"on_each_member's_sign": {"agree": 2, "disagree": 0}, "on_each_pair's_order": {"agree": 1, "disagree": 0}, "mean_difference": 0.13, "mean_absolute_difference_as_percent_of_the_mean_size": 14.9, "mean_absolute_difference_in_changes_between_members_as_percent_of_their_mean_size": 9.0}, "rev-vdW-DF2 against r²SCAN+rVV10": {"on_each_member's_sign": {"agree": 2, "disagree": 0}, "on_each_pair's_order": {"agree": 1, "disagree": 0}, "mean_difference": 0.005, "mean_absolute_difference_as_percent_of_the_mean_size": 5.1, "mean_absolute_difference_in_changes_between_members_as_percent_of_their_mean_size": 10.1}, "ωB97M-V against r²SCAN+rVV10": {"on_each_member's_sign": {"agree": 2, "disagree": 0}, "on_each_pair's_order": {"agree": 1, "disagree": 0}, "mean_difference": 0.275, "mean_absolute_difference_as_percent_of_the_mean_size": 31.4, "mean_absolute_difference_in_changes_between_members_as_percent_of_their_mean_size": 16.9}, "CCSD(T) on a cluster against r²SCAN+rVV10": {"on_each_member's_sign": {"agree": 2, "disagree": 0}, "on_each_pair's_order": {"agree": 1, "disagree": 0}, "mean_difference": 0.385, "mean_absolute_difference_as_percent_of_the_mean_size": 44.0, "mean_absolute_difference_in_changes_between_members_as_percent_of_their_mean_size": 16.9}, "RPBE against r²SCAN+rVV10": {"on_each_member's_sign": {"agree": 2, "disagree": 0}, "on_each_pair's_order": {"agree": 1, "disagree": 0}, "mean_difference": 0.61, "mean_absolute_difference_as_percent_of_the_mean_size": 69.7, "mean_absolute_difference_in_changes_between_members_as_percent_of_their_mean_size": 58.4}}}, {"quantity": "the adsorption energy, in eV", "methods_and_checks": ["Plane-wave PAW DFT on slabs in the DFT code, with no zero-point terms. A learned potential proposed the structures, r²SCAN+rVV10 converged them, and any other method is a single point on those. Where 17 saddles from the same search were set against experiments, mostly for small molecules on silicon and metals, r²SCAN+rVV10's energy from the gas was off by 0.38 eV on average (70% of their mean size), and too low in 16. Against seven measured activation energies of eliminations from silanes, halodisilanes and germanes in the gas, r²SCAN+rVV10 with zero-point terms was off by 0.18 eV on average (8%), and missed our mark on the changes between like reactions (0.28 eV off, or about 100% of their mean size). On those molecules ωB97M-V (7%) and CCSD(T) (5%) met our marks. The highest step of one atom's removal didn't predict the measured activation energies of eight whole etches of Si and SiO₂, and missed our mark. Three of those, all by halogens or their atoms, had a stage for which no path to a stable product was found, and the other five were off by 0.8 eV on average (about 80%). RPBE has no dispersion term, so can put a state that dispersion binds, as it does a large adsorbed molecule, far too high. The methods' agreement is therefore also counted without it. A value “on a cluster” is a hybrid's on the slab, corrected to the named method on a cluster that is cut from it, and so isn't independent of that hybrid's."], "members": [{"member": "H₂O", "note": "Its own record lists a doubt.", "CCSD(T) on a cluster": -0.64, "HSE06-D3(BJ)": -0.59, "rev-vdW-DF2": -0.55, "RPBE": 0.11, "ωB97M-V": -0.68}, {"member": "none", "note": "Its own record lists a doubt.", "r²SCAN+rVV10": -0.25, "CCSD(T) on a cluster": -0.25, "HSE06-D3(BJ)": -0.23, "rev-vdW-DF2": -0.21, "RPBE": 0.12, "ωB97M-V": -0.26}]}, {"quantity": "the reaction energy, in eV", "methods_and_checks": ["Plane-wave PAW DFT on slabs in the DFT code, with no zero-point terms. A learned potential proposed the structures, r²SCAN+rVV10 converged them, and any other method is a single point on those. Where 17 saddles from the same search were set against experiments, mostly for small molecules on silicon and metals, r²SCAN+rVV10's energy from the gas was off by 0.38 eV on average (70% of their mean size), and too low in 16. Against seven measured activation energies of eliminations from silanes, halodisilanes and germanes in the gas, r²SCAN+rVV10 with zero-point terms was off by 0.18 eV on average (8%), and missed our mark on the changes between like reactions (0.28 eV off, or about 100% of their mean size). On those molecules ωB97M-V (7%) and CCSD(T) (5%) met our marks. The highest step of one atom's removal didn't predict the measured activation energies of eight whole etches of Si and SiO₂, and missed our mark. Three of those, all by halogens or their atoms, had a stage for which no path to a stable product was found, and the other five were off by 0.8 eV on average (about 80%). RPBE has no dispersion term, so can put a state that dispersion binds, as it does a large adsorbed molecule, far too high. The methods' agreement is therefore also counted without it. A value “on a cluster” is a hybrid's on the slab, corrected to the named method on a cluster that is cut from it, and so isn't independent of that hybrid's. A relay comes back unchanged, so it can't change this energy. Any differences here only show which forms of the surface and the product each case's search found."], "members": [{"member": "H₂O", "note": "Its own record lists a doubt.", "r²SCAN+rVV10": -0.62, "CCSD(T) on a cluster": -0.55, "HSE06-D3(BJ)": -0.48, "rev-vdW-DF2": -0.6, "RPBE": -0.41, "ωB97M-V": -0.55}, {"member": "none", "note": "Its own record lists a doubt.", "r²SCAN+rVV10": -0.62, "CCSD(T) on a cluster": -0.54, "HSE06-D3(BJ)": -0.48, "rev-vdW-DF2": -0.6, "RPBE": -0.41, "ωB97M-V": -0.55}], "agreement": {"margin": 0.03, "all methods but CCSD(T) on a cluster and RPBE": {"on_each_member's_sign": {"agree": 2, "disagree": 0}, "on_each_pair's_order": {"agree": 0, "disagree": 0, "too_close_to_tell": 1}}, "all methods": {"on_each_member's_sign": {"agree": 2, "disagree": 0}, "on_each_pair's_order": {"agree": 0, "disagree": 0, "too_close_to_tell": 1}}, "HSE06-D3(BJ) against r²SCAN+rVV10": {"on_each_member's_sign": {"agree": 2, "disagree": 0}, "on_each_pair's_order": {"agree": 0, "disagree": 0, "too_close_to_tell": 1}, "mean_difference": 0.14, "mean_absolute_difference_as_percent_of_the_mean_size": 22.6, "mean_absolute_difference_in_changes_between_members_as_percent_of_their_mean_size": null}, "rev-vdW-DF2 against r²SCAN+rVV10": {"on_each_member's_sign": {"agree": 2, "disagree": 0}, "on_each_pair's_order": {"agree": 0, "disagree": 0, "too_close_to_tell": 1}, "mean_difference": 0.02, "mean_absolute_difference_as_percent_of_the_mean_size": 3.2, "mean_absolute_difference_in_changes_between_members_as_percent_of_their_mean_size": null}, "ωB97M-V against r²SCAN+rVV10": {"on_each_member's_sign": {"agree": 2, "disagree": 0}, "on_each_pair's_order": {"agree": 0, "disagree": 0, "too_close_to_tell": 1}, "mean_difference": 0.07, "mean_absolute_difference_as_percent_of_the_mean_size": 11.3, "mean_absolute_difference_in_changes_between_members_as_percent_of_their_mean_size": null}, "CCSD(T) on a cluster against r²SCAN+rVV10": {"on_each_member's_sign": {"agree": 2, "disagree": 0}, "on_each_pair's_order": {"agree": 0, "disagree": 0, "too_close_to_tell": 1}, "mean_difference": 0.075, "mean_absolute_difference_as_percent_of_the_mean_size": 12.1, "mean_absolute_difference_in_changes_between_members_as_percent_of_their_mean_size": null}, "RPBE against r²SCAN+rVV10": {"on_each_member's_sign": {"agree": 2, "disagree": 0}, "on_each_pair's_order": {"agree": 0, "disagree": 0, "too_close_to_tell": 1}, "mean_difference": 0.21, "mean_absolute_difference_as_percent_of_the_mean_size": 33.9, "mean_absolute_difference_in_changes_between_members_as_percent_of_their_mean_size": null}}}]}